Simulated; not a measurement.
{"formula": "Ba2MgSi2O7", "space_group": "P-42_1m", "property": "point defect", "of": {"defect": "Al on Mg's site"}, "method": {"name": "HSE06 supercell at one k-point, with the atoms held where r²SCAN left them after a search in PBEsol, and corrected for its size", "program": "VASP 6.6.1, with our DFT code for the band gap and the permittivities, and pydefect 0.10.1 for the correction", "known_error": "Twenty donors' levels were 0.13 eV from measured ones on average, but the eight deeper than 0.1 eV were 0.3 off and the worst 1.2."}, "notes": ["Charges from +1 to −1 were calculated, in a supercell of 48 atoms whose images lie 9.8 Å apart. There, at one mean-value k-point, away from Γ, VASP relaxed ten defect structures with PBEsol, and then, with r²SCAN, the best at each charge that the defect held. A relaxation stops, often at its first step in the second functional, once it is predicted to gain under 4 meV more in the first or 8 meV in the second, and that gain is counted. One that runs out of steps may have up to 50 meV left. The size correction (after Kumagai and Oba) uses a static permittivity of 7.4 to 8.0 by axis.", "Only the nearest neighbours are listed, so longer bonds may be left out.", "The remaining notes are on the crystal's structure and ground state.", "The gap in r²SCAN is typically 20 to 30% too narrow, by our tests."], "caution": "Some of these results are doubtful; see the notes after them.", "structure": {"cell": {"a": 8.214, "c": 5.424}, "sites": [["Ba", "4e", 0.1648, 0.6648, 0.4899], ["Mg", "2a", 0, 0, 0], ["Si", "4e", 0.3629, 0.8629, 0.0448], ["O", "2c", 0, 0.5, 0.8616], ["O", "4e", 0.3593, 0.8593, 0.7487], ["O", "8f", 0.0778, 0.1944, 0.8226]], "relaxed_in": "r²SCAN", "starting_structure": "a calculated one from the Materials Project"}, "values": {"host_band_gap_eV": 6.27, "stable_charges": [1, 0, -1], "transition_levels": [{"charges": "+1/0", "above_valence_band_eV": 5.89, "below_conduction_band_eV": 0.38}, {"charges": "0/-1", "above_valence_band_eV": 5.96, "below_conduction_band_eV": 0.31}]}, "ground_state": {"method": "r²SCAN", "program": "our DFT code", "energy_above_hull_meV_per_atom": 0, "magnetic_order": "none"}, "notes_on_the_results": {"notes": ["VASP then ran HSE06 on three of the defect's structures and on the perfect cell, with the atoms held. Those are the states that were stable in r²SCAN or might become so, and the hybrid hasn't tested any other charge. The valence-band top is the perfect cell's highest level, moved by r²SCAN's step from its k-point to the true top, and the gap of 6.3 eV is HSE06's by our DFT code.", "As the Fermi level rises through the gap, the defect's charge goes from +1 to 0, then −1. (+1/0) lies 5.89 eV above the valence-band top and 0.38 eV below the conduction-band bottom. (0/−1) lies 5.96 eV above the valence-band top and 0.31 eV below the conduction-band bottom.", "Counting from the valence-band top, the study from r²SCAN's energies, in the same gap, has (+1/0) at 5.85 eV; (0/−1) at 5.98 eV.", "At a charge of +1, it has 4 O at 1.79 Å, where Mg had 4 O at 1.97 Å. At a charge of 0, with one unpaired electron and 72% of the atoms' spin on one Al, two O and four Ba, it has 4 O at 1.80 to 1.84 Å, where Mg had 4 O at 1.97 Å. At a charge of −1, it has 4 O at 1.86 to 1.96 Å, where Mg had 4 O at 1.97 Å, and lies 0.5 Å off the site.", "The charge 0 is stable by only 0.04 eV, which is within this method's error, so it may not be stable at all. HSE06 often makes so wide a gap too narrow, by a few tenths of an eV or, in the widest, by over 2 eV, so levels may lie further from one edge or both than is given, and one just inside the true gap may be missed."]}, "run_times": {"this_property": ["Our DFT code, r²SCAN single point (24 atoms, 24 k-points): 11 s on 4 vCPUs (AMD EPYC).", "Our DFT code, HSE06 single point with band energies (24 atoms, 16 k-points, bands at 1 k-point): 58 s on 16 vCPUs (AMD EPYC).", "Our DFT code, r²SCAN single point with band energies (24 atoms, 54 k-points, bands at 4 k-points): 17 s on 4 vCPUs (AMD EPYC).", "Our DFT code, r²SCAN DFPT Γ-point phonons, permittivity and Born charges with their ground state (24 atoms, 24 k-points, further k-points of its own for the field's response): 50 s on 16 vCPUs (AMD EPYC).", "pydefect, finite-size charge corrections, 11 runs: 2 to 3 s each on 4 vCPUs (AMD EPYC), summing to 24 s.", "Its runs, timed or not, include those on the perfect crystal, and the semilocal search for the defect's structures."]}}